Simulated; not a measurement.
{"formula": "IrAs3", "space_group": "Im-3", "property": "relaxed structure and ground state", "method": {"name": "PBE0", "program": "dft", "in_general": "The crystal is relaxed with density functional theory in a plane-wave PAW code, using PBE0, a hybrid functional with a quarter of exact exchange, with spin. DFT starts from a learned potential's guess (PET-MAD or PET-OMat) where that lies near the starting structure, and from the starting structure too where the guess goes far. A few collinear magnetic orders are tried wherever a moment survives, and the relaxation keeps the starting symmetry unless such an order lowers it. All this is at 0 K, for perfectly ordered crystals, without zero-point energy, spin–orbit coupling, a Hubbard U or long-range dispersion forces. Here r²SCAN relaxes each crystal first and searches its magnetic orders. PBE0 then relaxes it again on a coarser k-mesh, and its energy is corrected to the usual mesh by the change that r²SCAN shows between the two. In HSE06, where we tested it, that leaves an error of about 2 meV per atom in an insulator, and up to 20 in a metal. Where both functionals give a crystal no moments and a gap of over 0.15 eV, and r²SCAN shows that the coarser mesh displaces its structure, that is corrected in the same way."}, "structure": {"cell": {"a": 8.475}, "sites": [["Ir", "8c", 0.25, 0.25, 0.25], ["As", "24g", 0, 0.1449, 0.3488]], "relaxed_in": "PBE0", "starting_structure": "a measured one from the Crystallography Open Database", "before_relaxation": {"space_group": "Im-3", "cell": {"a": 8.467}, "sites": [["Ir", "8c", 0.25, 0.25, 0.25], ["As", "24g", 0, 0.1454, 0.3477]]}}, "values": {"volume_Å3_per_atom": 19.02, "density_g_per_cm3": 9.1, "formation_energy_eV_per_atom": -0.594, "band_gap_eV": 1.36, "least_direct_gap_eV": 1.41, "magnetic_order": "none"}, "measured": ["Measured at an unlisted temperature: a = 8.467 Å (Acta Chemica Scandinavica A 28, 99, 1974; COD 9016517). The relaxed volume is 0.3% larger. In the measured cell, the relaxed fractional coordinates put every atom within 0.01 Å of its measured place."], "notes_on_the_results": {"notes": ["Relaxed IrAs₃: space group Im-3, 16 atoms in the primitive cell, 19.02 Å³ per atom, 9.10 g/cm³", "Neighbours: Ir has 6 As at 2.45 Å [IrAs₆ octahedron, angles 84 to 96°]. As has 2 Ir at 2.45 Å and 2 As at 2.46 and 2.56 Å.", "Formation energy: −0.594 eV per atom, from fcc Ir (space group Fm-3m) and grey As (space group R-3m).", "Magnetism: no moments. No lower state with moments came from a search in r²SCAN, or from a start with high spins in PBE0.", "r²SCAN had relaxed the crystal to 19.29 Å³ per atom.", "Band gap (PBE0): 1.36 eV, indirect, from Γ to P. The least direct gap is 1.41 eV, at Γ. On this structure r²SCAN's gap is 0.42 eV, and direct."]}, "run_times": {"this_calculation": ["r²SCAN single point, 7 runs (16 atoms): from 4 s (3×3×3 k-mesh) to 27 s (6×6×6 k-mesh) on 4 vCPUs, summing to 98 s.", "r²SCAN relaxation (16 atoms, 4×4×4 k-mesh, 5 steps): 26 s on 4 vCPUs (Intel Xeon).", "PBE0 single point, 3 runs (16 atoms): from 22 s (4×4×4 k-mesh) to 45 s (3×3×3 k-mesh, spin-polarised) on 16 vCPUs (AMD EPYC), summing to 91 s.", "PBE0 single point (16 atoms, 3×3×3 k-mesh, spin-polarised): 57 s on 16 vCPUs (AMD EPYC).", "PBE0 relaxation (16 atoms, 3×3×3 k-mesh, 5 steps): 54 s on 16 vCPUs (AMD EPYC).", "r²SCAN single point with band energies (16 atoms, 5×5×5 k-mesh, bands at 35 k-points): 16 s on 16 vCPUs (AMD EPYC).", "r²SCAN single point with band energies (16 atoms, 5×5×5 k-mesh, bands at 4 k-points): 17 s on 4 vCPUs (Intel Xeon).", "Together these used 68 vCPU-minutes."]}}